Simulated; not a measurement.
{"conductor": "Al3Ti (D022)", "grain_boundary": "asymmetric 65° boundary (5 -2 11)/(-6 -1 9)", "series": ["Asymmetric high-angle grain boundaries in Al3Ti (D022)"], "method_of_the_energies": "Plane-wave PAW DFT in our DFT code, at 0 K, without vibrations or spin–orbit coupling. The periodic cell has 252 atoms, and two boundaries about 17 Å apart, which an inversion makes alike. r²SCAN relaxed its atoms (to 0.015 eV/Å, on a coarser mesh, and without the program's test for saddles) and its third vector. The energies are single points on a mesh of 16 k-points in the whole zone, in a single layer along the normal, with a Gaussian smearing of 0.15 eV extrapolated to none, and with the search for lower electronic states on. Those in PBEsol and RPBE are on r²SCAN's structures, scaled evenly to each method's own bulk volume. The plane waves fade out smoothly around 450 eV in r²SCAN, 450 eV in PBEsol and 450 eV in RPBE. The boundary's energy is the excess over the perfect crystal, on the same k-points in the plane, so that much of their error cancels.", "method_of_the_resistance": "Landauer transmission at zero bias between two semi-infinite perfect crystals, from plane-wave PAW DFT in our DFT code, in r²SCAN, PBEsol and LAK (the meta-GGA of Lebeda, Aschebrock and Kümmel), all on one structure. The junction's potential comes from a slab of 355 atoms, with about 15 Å or more of each crystal, k-points that span 38 Å or more, a Gaussian smearing of 0.1 eV and no search for lower electronic states. Each crystal's potential comes from a bulk run of its own. The plane waves fade out smoothly around 360 eV in r²SCAN, 330 eV in PBEsol and 570 eV in LAK. The conductance per area, G, is averaged over the electrons' energies at 300 K, with the atoms at rest, and is summed over 44 inequivalent k-points in r²SCAN, on a fixed mesh of 14×6. With G₁ and G₂ the perfect crystals' ballistic conductances, the specific resistance is 1/G − (1/G₁ + 1/G₂)/2, a formula that takes the arriving electrons' directions to be randomised. 1 fΩ m² is 10⁻¹⁵ Ω m². The junction is one boundary of the periodic cell, cut midway to the next on each side, and not relaxed again. The program's second, refined self-consistent run was left out.", "structure_found_by": "Learned potentials only proposed the structures. 4 independent searches, and one more from their best, made 23,635 trials on the learned NEP89 and PET-MAD-XS, many with annealing, that varied the grains' slide and the boundary's number of atoms, and exchanged unlike atoms, at the crystal's own composition. The learned PET-MAD ranked the best, and another learned potential annealed the lowest again. r²SCAN relaxed 10 candidates, and this is the lowest that ended soundly, as the relaxation's mesh ranked them. No larger repeat was tried, and the search kept the boundary to a layer about 10 Å thick.", "tests": "These tests began from our usual meshes, which have a single layer of k-points along the normal. We tested one randomly drawn high-angle boundary in each of nine conductors, in r²SCAN. Grains about 1.7 times as thick changed the energy by at most 3%. Outside MoSi2, they changed the resistance by 4% in Cu and by under 2% in the rest. In six, 18 Å of each crystal in place of 11, and a finer sum over k-points, each changed the resistance by under 1%. MoSi2's changed by 7% with a longer slab and by 2% with a finer sum. Searches twice as long, from other seeds, changed the energy by at most 1.9% for eight boundaries in elemental metals and eight in compounds, but two of their resistances by 5 and 9%. For one boundary each in CoAl, RhAl, IrAl, NiSi and NiSi2, 22 Å of each crystal in place of 15 changed the resistance by at most 0.4%, though a crystal's potential had strayed by up to 0.5 eV. On 15 ordered grain boundaries in 11 conductors, 25 Å of each crystal in the slab changed the resistance by at most 0.5%. As a second code, SIESTA with TBtrans repeated 21 of our smaller general boundaries and faults in PBEsol, on the same structures and by the same formula. Of those, 9 had guests, and all were drawn at random. Our DFT code's whole resistance differed from SIESTA's by a median 0.9%, and by at most 19%.", "lab_check": "We found no usable measurement of the resistance of a boundary or fault in such a compound. On elemental metals' clean boundaries this method missed its lab check, as in earlier studies, since real polycrystals resisted up to several times as much. These energies haven't been compared with measurements.", "geometry": {"chosen": "At random, from the boundaries with unlike planes on the two sides that fit a small periodic cell, are turned by over 15° and lie over 10° from a symmetric one. Those angles are the ordered crystal's, and not its underlying fcc lattice's. Boundaries whose cell can't have both a centre of inversion and the crystal's composition were passed over. It stands for a general boundary, but isn't a draw from a real film's.", "lower grain": {"plane": "(5 -2 11)", "along_x": "[1 -3 -1]"}, "upper grain": {"plane": "(-6 -1 9)", "along_x": "[-1 -3 -1]"}, "disorientation_deg": 65, "that_smallest_equivalent_rotation's_axis_from_the_boundary's_normal_deg": 47, "largest_strain_of_either_grain_in_the_plane_percent": 0.04, "r²SCAN_lattice_constants_A": [3.825, 3.825, 8.561]}, "doubts": ["Some of these results are doubtful; see the notes after them."], "energy_J_m2": {"r²SCAN": 1.28, "PBEsol": 1.2, "RPBE": 1.09}, "resistance": {"r²SCAN": {"specific_resistance_fOhm_m2": 1.94, "conductance_per_fOhm_m2": 0.2616, "perfect_crystal's_ballistic_conductance_per_fOhm_m2": {"lower grain": 0.524, "upper grain": 0.537}, "percent_of_channels_reflected": {"lower grain": 50.1, "upper grain": 51.3}, "percent_that_must_reflect_for_want_of_a_channel_at_the_same_wavevector_of_this_cell": {"lower grain": 5.0, "upper grain": 8.0}, "change_in_the_resistance_on_every_other_k_point_percent": -0.1}, "PBEsol": {"specific_resistance_fOhm_m2": 1.95, "conductance_per_fOhm_m2": 0.26, "perfect_crystal's_ballistic_conductance_per_fOhm_m2": {"lower grain": 0.521, "upper grain": 0.534}, "percent_of_channels_reflected": {"lower grain": 50.1, "upper grain": 51.3}, "percent_that_must_reflect_for_want_of_a_channel_at_the_same_wavevector_of_this_cell": {"lower grain": 6.0, "upper grain": 8.0}, "change_in_the_resistance_on_every_other_k_point_percent": -0.1}, "LAK": {"specific_resistance_fOhm_m2": 1.92, "conductance_per_fOhm_m2": 0.2631, "perfect_crystal's_ballistic_conductance_per_fOhm_m2": {"lower grain": 0.525, "upper grain": 0.537}, "percent_of_channels_reflected": {"lower grain": 49.9, "upper grain": 51.0}, "percent_that_must_reflect_for_want_of_a_channel_at_the_same_wavevector_of_this_cell": {"lower grain": 5.0, "upper grain": 8.0}, "change_in_the_resistance_on_every_other_k_point_percent": 0.1}}, "its_range_across_methods_as_percent_of_their_mean": 1.7, "resistivity_that_one_such_boundary_across_a_line_every_10_nm_would_add_uOhm_cm": {"r²SCAN": 19.4, "PBEsol": 19.5, "LAK": 19.2}, "resistance_over_that_of_a_wall_that_scatters_every_electron_at_random": {"r²SCAN": 1.0, "PBEsol": 1.0, "LAK": 1.0}, "copper_by_the_same_methods": {"of": "the mean of six asymmetric high-angle grain boundaries", "specific_resistance_fOhm_m2": {"r²SCAN": 0.185, "PBEsol": 0.184, "LAK": 0.19}, "this_one's_over_that": {"r²SCAN": 10, "PBEsol": 11, "LAK": 10}}, "another_form_of_this_boundary": {"about": "In r²SCAN, the next form, as the relaxation's mesh ranked them.", "energy_J_m2": 1.31, "specific_resistance_fOhm_m2": 2.01}, "the_boundary": {"about": "In r²SCAN, against the perfect crystal with as many atoms. An atom is disturbed if its dozen or so nearest neighbours lie, as a root mean square, over 0.27 Å from their places on either side, where one of the wrong element counts as missing.", "repeat's_area_A2": 119.4, "excess_volume_A3_per_A2": 0.28, "disturbed_atoms_per_nm2": 31.0, "thickness_of_their_layer_A": 5.8, "change_in_pairs_within_3.35_A_per_nm2": {"Al–Al": -3.4, "Al–Ti": -7.5, "Ti–Ti": 1.7}, "shortest_distances_A": {"Al–Al": {"here": 2.54, "in_the_bulk": 2.7}, "Al–Ti": {"here": 2.55, "in_the_bulk": 2.7}, "Ti–Ti": {"here": 2.75, "in_the_bulk": 3.82}}, "roomiest_hole's_distance_to_its_atoms_A": {"here": 2.13, "in_the_bulk": 1.92}}, "structure": {"repeat_in_the_plane_A": [[7.4091, 0.0, 0.0], [1.9743, 16.111, 0.0]], "lower_crystal": {"fills_the_heights_below_A": -0.066, "vectors_A": [[-7.4091, 0.0, 0.0], [-1.9743, -16.111, 0.0], [2.4686, 6.9649, 0.5246]], "atoms_A": [["Ti", 2.472, 1.97, -2.885], ["Al", 0.0, 0.0, 0.0], ["Al", -0.246, 2.076, -1.967], ["Al", 1.729, 2.287, -0.131]]}, "atoms_between_A": [["Al", 0.0, 0.0, 0.0], ["Al", 7.655, 13.828, 0.074], ["Ti", 5.92, 11.542, 0.19], ["Al", 4.208, 9.252, 0.368], ["Al", 2.47, 6.958, 0.553], ["Al", 0.758, 4.671, 0.742], ["Ti", 6.42, 2.39, 0.855], ["Al", 4.688, 0.11, 0.933], ["Al", 4.937, 13.947, 0.984], ["Al", 3.203, 11.647, 1.095], ["Ti", 1.486, 9.354, 1.27], ["Al", 7.152, 7.063, 1.45], ["Al", 5.437, 4.773, 1.65], ["Al", 3.689, 2.494, 1.768], ["Ti", 1.969, 0.221, 1.851], ["Al", 2.222, 14.047, 1.907], ["Al", 7.909, 11.756, 2.007], ["Al", 6.199, 9.459, 2.208], ["Ti", 4.448, 7.157, 2.377], ["Al", 2.732, 4.885, 2.605], ["Al", 0.97, 2.604, 2.698], ["Al", 6.656, 0.329, 2.772], ["Ti", 6.913, 14.157, 2.816], ["Al", 5.188, 11.859, 2.898], ["Al", 3.492, 9.554, 3.096], ["Al", 1.714, 7.269, 3.275], ["Ti", 7.414, 4.995, 3.518], ["Al", 5.633, 2.706, 3.617], ["Al", 4.201, 14.273, 3.732], ["Al", 3.946, 0.435, 3.738], ["Ti", 2.497, 11.948, 3.8], ["Al", 8.191, 9.674, 4.048], ["Al", 6.396, 7.379, 4.195], ["Al", 4.727, 5.082, 4.474], ["Ti", 2.892, 2.802, 4.558], ["Al", 8.925, 14.398, 4.633], ["Al", 1.201, 0.542, 4.662], ["Al", 7.192, 12.076, 4.679], ["Ti", 5.527, 9.789, 5.012], ["Al", 3.648, 7.464, 5.062], ["Al", 7.512, 2.898, 5.456], ["Al", 1.947, 5.18, 5.486], ["Al", 6.212, 14.472, 5.56], ["Al", 4.498, 12.198, 5.562], ["Ti", 5.913, 0.631, 5.737], ["Al", 2.841, 9.88, 5.829], ["Ti", 8.322, 7.569, 5.955], ["Al", 1.788, 12.282, 6.365], ["Al", 4.76, 2.99, 6.401], ["Ti", 3.515, 14.559, 6.505], ["Al", 3.108, 0.762, 6.521], ["Al", 6.788, 5.309, 6.552], ["Al", 5.552, 7.692, 6.843], ["Al", 7.779, 9.974, 7.069], ["Ti", 6.48, 12.292, 7.273], ["Al", 1.901, 3.161, 7.304], ["Al", 8.322, 14.561, 7.366], ["Ti", 4.01, 5.417, 7.375], ["Al", 2.771, 7.883, 7.733], ["Al", 0.471, 0.765, 7.967], ["Al", 5.236, 10.06, 8.003], ["Al", 3.843, 12.448, 8.152], ["Al", 5.847, 14.77, 8.197], ["Ti", 6.497, 3.112, 8.264], ["Al", 7.426, 7.814, 8.626], ["Ti", 1.6, 5.52, 8.692], ["Al", 8.519, 12.398, 8.938], ["Al", 5.166, 0.857, 9.099], ["Al", 3.7, 3.308, 9.188], ["Al", 2.748, 10.162, 9.192], ["Al", 3.592, 14.85, 9.365], ["Ti", 4.651, 7.871, 9.526], ["Al", 6.23, 5.561, 9.534], ["Al", 5.794, 12.461, 9.844], ["Ti", 7.461, 10.213, 10.032], ["Al", 0.853, 3.298, 10.107], ["Al", 8.582, 14.759, 10.239], ["Al", 1.913, 7.939, 10.445], ["Al", 2.501, 1.107, 10.517], ["Al", 3.649, 5.646, 10.574], ["Ti", 3.061, 12.508, 10.741], ["Al", 4.799, 10.285, 10.985], ["Ti", 6.012, 14.945, 11.025], ["Al", 5.491, 3.41, 11.066], ["Ti", 7.116, 1.131, 11.302], ["Al", 6.588, 8.028, 11.308], ["Al", 0.872, 5.749, 11.576], ["Al", 7.763, 12.651, 11.6], ["Al", 2.079, 10.369, 11.922], ["Ti", 2.701, 3.514, 11.98], ["Al", 3.33, 15.025, 12.002], ["Al", 3.859, 8.127, 12.239], ["Al", 4.398, 1.28, 12.373], ["Al", 5.066, 12.793, 12.46], ["Ti", 5.586, 5.872, 12.526], ["Al", 6.777, 10.495, 12.816], ["Al", 8.012, 15.18, 12.898], ["Al", 7.365, 3.616, 12.916], ["Ti", 1.124, 8.225, 13.151], ["Al", 1.647, 1.369, 13.298], ["Al", 2.348, 12.892, 13.366], ["Al", 2.859, 5.967, 13.441], ["Ti", 4.083, 10.615, 13.726], ["Al", 5.335, 15.257, 13.807], ["Al", 4.622, 3.721, 13.838], ["Al", 5.827, 8.338, 14.069], ["Al", 6.341, 1.479, 14.267], ["Ti", 7.051, 12.988, 14.267], ["Al", 7.555, 6.072, 14.394], ["Al", 1.367, 10.719, 14.637], ["Ti", 2.613, 15.354, 14.731], ["Al", 1.896, 3.82, 14.769], ["Al", 3.107, 8.449, 14.971], ["Al", 4.346, 13.102, 15.166], ["Ti", 3.616, 1.584, 15.182], ["Al", 4.833, 6.179, 15.307], ["Al", 6.068, 10.831, 15.548], ["Al", 7.308, 15.452, 15.645], ["Ti", 6.575, 3.928, 15.687], ["Al", 7.8, 8.559, 15.888], ["Al", 1.628, 13.205, 16.078], ["Al", 0.895, 1.682, 16.105], ["Ti", 2.125, 6.295, 16.227], ["Al", 3.357, 10.945, 16.455], ["Al", 4.592, 15.562, 16.564], ["Al", 3.857, 4.036, 16.608], ["Ti", 5.087, 8.672, 16.8]], "upper_crystal": {"fills_the_heights_above_A": 16.866, "vectors_A": [[-7.4091, 0.0, 0.0], [-1.9743, -16.111, 0.0], [2.9631, 2.3625, 0.5246]], "atoms_A": [["Ti", 5.087, 8.672, 16.8], ["Al", 2.616, 11.248, 19.161], ["Al", 2.37, 8.778, 17.718], ["Al", 3.359, 10.928, 16.407]]}}, "notes_on_the_results": {"doubts": ["Moments lower the cell by 0.01 eV in r²SCAN (with up to 0.3 μB). Not every method gains by them, so they may be a functional's error. The energy takes that state, unrelaxed, but the structure and the resistance are those of the higher state without spin."]}, "run_times": ["r²SCAN relaxation of the bulk, in our DFT code (4 atoms): 11 s on one H100.", "search for the boundary's low forms, on the learned potentials NEP89, PET-MAD-XS and PET-MAD, 5 runs: 5,619 to 5,646 s each on 32 vCPUs (Intel Xeon).", "anneals by molecular dynamics, and relaxations with a learned potential, and not DFT, 3 runs (228 to 252 atoms): 256 to 425 s each on one shared H100.", "r²SCAN relaxation of a form of the boundary, in our DFT code, 10 runs (228 to 252 atoms): 10 to 21 s each on one H100.", "r²SCAN single points of the grains' perfect crystals, in our DFT code, 2 runs (4 atoms): 11 to 16 s each on one H100.", "r²SCAN single point of the bicrystal, in our DFT code, 2 runs (228 to 252 atoms): 66 to 106 s each on one H100.", "PBEsol relaxation of the bulk, in our DFT code (4 atoms): 91 s on 16 vCPUs (AMD EPYC).", "PBEsol single point of the bicrystal, in our DFT code (252 atoms): 22 s on one H100.", "PBEsol single points of the grains' perfect crystals, in our DFT code (4 atoms): 10 s on one H100.", "RPBE relaxation of the bulk, in our DFT code (4 atoms): 50 s on 16 vCPUs (Intel Xeon).", "RPBE single point of the bicrystal, in our DFT code (252 atoms): 24 s on one H100.", "RPBE single points of the grains' perfect crystals, in our DFT code (4 atoms): 16 s on one H100.", "transmission in our DFT code, with no result as it stopped with an error: 3 s on one H100.", "r²SCAN transmission in our DFT code (355 atoms): 4,241 s on 32 vCPUs (Intel Xeon).", "PBEsol transmission in our DFT code (355 atoms): 165 s on one H100.", "LAK transmission in our DFT code (355 atoms): 301 s on one H100.", "r²SCAN transmission in our DFT code (343 atoms): 140 s on one H100."]}